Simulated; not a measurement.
{"formula": "Ti2FeNiIr2Al2", "space_group": "P-4m2", "property": "magnetocrystalline anisotropy and orbital moments", "method": {"name": "r²SCAN with spin–orbit coupling, in the projected form, by second variation, summed by tetrahedra", "program": "dft", "known_error": "On 20 ferromagnetic metals in our tests, given their measured structures and orders, it had the measured easy direction for 16 and the anisotropy constant within a factor of two for 10, but another order can reverse its sign. r²SCAN has no unique form for spins that can tilt. On 60 random magnets with small cells, in the DFT code but with smearing, older PAW data and coarser k-meshes, the spin–orbit part in its multicollinear form, which we trust less, differed from the projected form's by a median of 21%, and had the other sign for 6. In the projected form, second variation came within 10% of self-consistent runs for 56 of the 58 of those that had both."}, "notes": ["With so heavy an element, second variation can be a third off a self-consistent result.", "The anisotropy is for 0 K, and includes the dipolar energy. We haven't tested the orbital moments against measurements.", "An element's sites are numbered as they come in the structure.", "The remaining notes are on the crystal's structure and ground state.", "r²SCAN can give a metal moments that are too large, or that the real one lacks, and can choose the wrong order."], "structure": {"cell": {"a": 4.251, "c": 5.94}, "sites": [["Ti", "2g", 0, 0.5, 0.2454], ["Fe", "1a", 0, 0, 0], ["Ni", "1c", 0.5, 0.5, 0.5], ["Ir", "1b", 0.5, 0.5, 0], ["Ir", "1d", 0, 0, 0.5], ["Al", "2g", 0, 0.5, 0.7497]], "relaxed_in": "r²SCAN", "starting_structure": "a calculated one from the Open Quantum Materials Database"}, "values": {"anisotropy_constant_MJ_per_m3": 1.65, "anisotropy_energy_meV_per_magnetic_atom": 1.1, "easy_axis": "c", "direction_is_clear_of_the_k_point_error": true, "orbital_moments_μB": {"spins along c": {"Fe": 0.023, "Ni": 0.009, "Ir1": -0.001, "Ir2": 0.007}, "spins along a": {"Fe": 0.023, "Ni": 0.008, "Ir1": 0.003, "Ir2": 0.004}}}, "ground_state": {"method": "r²SCAN", "program": "dft", "energy_above_hull_meV_per_atom": 0, "magnetic_order": "antiferromagnetic"}, "notes_on_the_results": {"notes": ["In the calculated order, spins are opposed in all of the Fe–Fe pairs at 4.25 Å and in all at 5.94 Å. The real crystal's pattern can be another.", "Spin–orbit coupling is added to the collinear state by second variation. In r²SCAN the spin moments within atomic spheres are Ti 0.03; Fe 1.35 and −1.44; Ni 0.24; Ir2 0.04 μB.", "The easy axis is c. Spins at right angles to it, along a, cost 1.11 meV per magnetic atom more, so K = 1.65 MJ/m³, to within about 0.09 from the k-points and how they are summed.", "In meV per magnetic atom, the energy along a less that along c is made of +1.10 from spin–orbit coupling in second variation with smearing, +0.01 from removing the smearing and +0.00 from the dipolar fields between the atoms (without a sample's shape). Half the change in each element's spin–orbit energy is Ti −0.02, Fe −0.01, Ni +0.01, Ir +1.08, Al +0.00. That splits what two elements cause together equally between them, and would add up to the first part if second order were exact.", "Orbital moments are means over a site's atoms, projected on orthogonalised (Löwdin) atomic orbitals, in second variation, and positive where parallel to the atom's spin.", "The dipolar part is summed over the spin density of the run without spin–orbit coupling. It leaves out each atom's field on itself, taking an atom to be all the points that lie nearest to it.", "In its projected form, r²SCAN sees the spin density only along the direction that is being tested, so a tilt of the spins away from that direction has no exchange field.", "The moments in this calculation differ from the ground state's by up to 0.24 μB, so it may be in another electronic state, with another anisotropy.", "The finest k-mesh has 1,728 points. The directions' energies are summed on it by tetrahedra, which have no smearing but converge more slowly with the k-mesh. The density, the spin and orbital moments and the elements' shares have a Gaussian smearing of 0.1 eV. The PAW data and the cutoff, of 627 eV, are the defaults of the DFT code."]}, "run_times": {"this_property": ["r²SCAN single point (16 atoms, 6×6×6 k-mesh, spin-polarised): 3.4 min on 4 vCPUs (Intel Xeon).", "NumPy and SciPy, dipolar sum over the spin density: 23 s on 4 vCPUs (Intel Xeon).", "r²SCAN single point with force-theorem magnetic anisotropy, continued from the converged state (16 atoms, 6×6×6 k-mesh, 12×12×12 k-mesh for the non-self-consistent bands, spin-polarised): 23 min on 4 vCPUs (Intel Xeon).", "Together these used 1.8 vCPU-hours."]}}